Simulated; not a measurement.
{"formula": "GaCrVO6", "space_group": "P4_2nm", "property": "magnetic ordering temperature, exchange couplings and magnons", "method": {"name": "r²SCAN+U (U = 1 eV on Cr and 1 eV on V) fit to collinear orders' energies, with a classical Monte Carlo", "program": "The DFT code and UppASD 6.0.2", "known_error": "On oxides and fluorides with a U it was mostly too low, and came within a quarter of the measured ordering temperature for 7 of 9 in our first test but only 1 of 11 in a second, where it gave 0.1 to 2 times the measured one, and it was far too high for a ferromagnetic iodide."}, "notes": ["The couplings are from the energies of collinear orders, with the relaxed crystal held. 14 runs were made, in cells of up to 36 atoms. The k-meshes have 50 to 100 points.", "The Curie–Weiss temperature is much rougher than an ordering temperature, and can have the wrong sign where couplings compete.", "A coupling's neighbours are the number of such pairs that an atom of its first site has, on average.", "With the same couplings, quantum spins S would have mean-field and Curie–Weiss temperatures (S + 1)/S times as large as these classical ones.", "With a U the couplings and magnons may still be too strong. Classical spins order too low, which can hide that in the temperature.", "The remaining notes are on the crystal's structure and ground state.", "r²SCAN+U can choose the wrong magnetic order, or give one to a crystal that really has none."], "values": {"curie_temperature_K": 43, "mean_field_temperature_K": 59, "curie_weiss_temperature_K": 59, "model_keeps_the_order": true, "magnon_bandwidth_meV": 27, "spin_wave_stiffness_meV_Å2": 55, "exchange_stiffness_pJ_per_m": 0.51, "mean_spins_with_what_they_induce_μB": {"Cr": 2.0}, "chief_couplings": [{"pair": "Cr–Cr", "distance_Å": 4.46, "neighbours": 4, "J_meV": 2.68}, {"pair": "Cr–Cr", "distance_Å": 5.39, "neighbours": 4, "J_meV": 0.73}, {"pair": "Cr–Cr", "distance_Å": 5.39, "neighbours": 4, "J_meV": 0.07}, {"pair": "Cr–Cr", "distance_Å": 6.31, "neighbours": 2, "J_meV": 0.66}]}, "structure": {"cell": {"a": 4.461, "c": 8.743}, "sites": [["Ga", "2a", 0, 0, 0], ["Cr", "2a", 0, 0, 0.3316], ["V", "2a", 0, 0, 0.6591], ["O", "4c", 0.1924, 0.1924, 0.5081], ["O", "4c", 0.2026, 0.2026, 0.8301], ["O", "4c", 0.2035, 0.2035, 0.1728]], "relaxed_in": "r²SCAN+U (U = 1 eV on Cr and 1 eV on V)", "starting_structure": "a calculated one from the Alexandria database"}, "ground_state": {"method": "r²SCAN+U", "program": "dft", "energy_above_hull_meV_per_atom": 89, "magnetic_order": "ferromagnetic"}, "notes_on_the_results": {"notes": ["They are fitted to E = −Σ J e·e over pairs of unit vectors, so a positive J favours parallel spins. There are 5 couplings, out to 8.7 Å, which take in those of longer bonds. Of the couplings, 1 is too small to tell from none, and taken as none. The fit has no separate term for 3 bonds within that reach, the shortest at 6.31 Å, so their couplings are either missing or taken in by others. The fit misses the energies by 0.06 meV per spin, where those energies span 14 meV per spin.", "All of one atom's couplings add up to: Cr +15.2 meV.", "In the model this order is stable against every small turn, so no spiral, canting or other order lies lower.", "The magnons are from linear spin-wave theory without anisotropy. Their stiffness is the geometric mean of three principal values that run from 30 to 74 meV Å².", "The remaining notes are on the crystal's structure and ground state.", "In our tests on oxides of tetravalent or pentavalent Cr, so narrow a gap in r²SCAN with a U was typically a quarter of HSE06's. So it may be several times too narrow, though the only one that we could set against measurement was too wide."]}, "run_times": {"this_property": ["r²SCAN+U single point, 2 runs (18 atoms, 100 k-points, spin-polarised): 30 to 44 s each on 4 vCPUs (Intel Xeon).", "r²SCAN+U single point, 12 runs (36 atoms, spin-polarised): from 18 s (50 k-points) to 57 s (75 k-points) on 16 vCPUs (Intel Xeon), summing to 8.2 min.", "UppASD, classical Heisenberg Monte Carlo temperature scan with the model's ground state and spin waves (2 spins and 14 couplings per cell, supercells of some thousands of spins): 18 s on 16 vCPUs (AMD EPYC).", "Together these used 2.4 vCPU-hours."]}}